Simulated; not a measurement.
{"formula": "ZnSeO3", "space_group": "C2/m", "property": "Bader charges", "method": {"name": "r²SCAN+rVV10, with Bader's analysis of the density", "program": "our DFT code", "known_error": "In our tests on over 100 crystals, our DFT code's and VASP's mean charges of an element differed by 0.01 e in the median, and by about 0.3 e at most, in perchlorates, where our DFT code's match a calculation with all the electrons."}, "notes": ["A Bader charge is not an oxidation state: in a salt it's usually smaller, and in an alloy it also counts how the atoms share the space.", "Our own script averages the atoms' charges, and gives any maximum of the density on a bond between two like atoms of a non-metal or metalloid to those atoms.", "The remaining notes are on the crystal's structure and ground state.", "The gap in r²SCAN+rVV10 is typically 20 to 30% too narrow, by our tests."], "caution": "The crystal's structure or ground state is in some doubt; see the notes after the results.", "structure": {"cell": {"a": 4.991, "b": 8.565, "c": 6.724, "beta": 109.39}, "sites": [["Zn", "4g", 0, 0.1675, 0], ["Se", "4i", 0.3646, 0, 0.7006], ["O", "4i", 0.1041, 0, 0.8149], ["O", "8j", 0.0725, 0.3422, 0.8106]], "relaxed_in": "r²SCAN+rVV10", "starting_structure": "a calculated one from the Alexandria database"}, "values": {"mean_charges_e": {"Zn": 1.43, "Se": 2.06, "O": -1.16}, "mean_basin_volumes_Å3": {"Zn": 8.3, "Se": 16.8, "O": 14.0}}, "ground_state": {"method": "r²SCAN+rVV10", "program": "our DFT code", "energy_above_hull_meV_per_atom": 52, "magnetic_order": "none"}, "notes_on_the_results": {"notes": ["The remaining notes are on the crystal's structure and ground state.", "The crystal lies 52 meV per atom above another structure of this formula, a measured one (COD 9017370) in space group Pbca."]}, "run_times": {"this_property": ["Our DFT code, r²SCAN+rVV10 single point with Bader charges (10 atoms, 288 k-points): 22 s on 4 vCPUs (AMD EPYC)."]}}